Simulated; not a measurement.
{"formula": "PdSbTe", "space_group": "P2_13", "property": "phonon-limited electrical resistivity", "method": {"name": "Harmonic phonons and their coupling to the electrons by linear response in r²SCAN, without spin–orbit coupling, and then the Boltzmann equation, whose result our own script scales to the converged plasma energy", "program": "dft", "known_error": "In our tests it gave 0.35 to 1.6 times the measured resistivities of 37 compounds, and typically 0.85 times."}, "notes": ["The mesh of phonons stands for a supercell 11 Å wide. The electrons' smearing of 0.4 eV, with which the phonons were calculated, can hide a weak charge-density wave. For the sums over the Fermi surface, the phonons and their coupling were interpolated onto a much denser mesh.", "The wire is a square one along an edge of the cubic cell, whose walls scatter every electron diffusely. Wires in other directions may differ: in our two tests on cubic metals, they gave up to 7% more in NiAl, and about twice as much in ReO₃.", "In our tests on 20 superconductors, λ in r²SCAN was typically 1.5 times the value inferred from experiment."], "caution": "Some of these results are doubtful; see the notes after them.", "structure": {"cell": {"a": 6.61}, "sites": [["Pd", "4a", 0.2453, 0.2453, 0.2453], ["Sb", "4a", 0.6239, 0.6239, 0.6239], ["Te", "4a", 0.8753, 0.8753, 0.8753]], "relaxed_in": "r²SCAN", "starting_structure": "a measured one from the Crystallography Open Database"}, "values": {"resistivity_300K_microohm_cm": 29, "resistivity_rise_300K_percent_per_K": 0.35, "resistivity_77K_microohm_cm": 5.6, "resistivity_of_8nm_wire_along_best_of_three_axes_300K_microohm_cm": 62, "current_weighted_mean_free_path_300K_nm": 8.0, "drude_lifetime_300K_fs": 12, "electronic_thermal_conductivity_by_wiedemann_franz_300K_W_per_m_K": 25, "plasma_energy_eV": 3.7, "root_mean_square_fermi_speed_1e6_m_per_s": 0.54, "states_of_both_spins_at_fermi_level_per_eV_per_atom": 0.43, "electron_phonon_coupling_lambda": 0.34, "transport_electron_phonon_coupling": 0.34, "phonon_energy_below_which_half_of_the_transport_coupling_lies_meV": 11, "phonon_energy_below_which_half_of_the_resistivity_at_77K_lies_meV": 10}, "ground_state": {"method": "r²SCAN", "program": "dft", "energy_above_hull_meV_per_atom": 0, "magnetic_order": "none"}, "notes_on_the_results": {"notes": ["In μΩ cm, the resistivity is 1207 times the transport coupling, λ_tr, over the square of the plasma energy in eV, times 0.98 for how fully 300 K excites the phonons, and times 0.99 for the rest: the current favours the states that scatter least, and the bands change within kT of the Fermi level. The rise with temperature and the value at 77 K are by Ziman's formula, which at 77 K lay 10 to 80% above the full Boltzmann equation in our tests.", "The mean free path isn't scaled to the converged plasma energy, and its convergence with the mesh for the Fermi surface wasn't checked. With an eighth of the points on the mesh for the Fermi surface, the resistivity comes out 2% lower, and the wire's differs by 1%. The full mesh's density of states is within 3% of the converged one. The phonons' own mesh wasn't refined. At q = (0.5, 0, 0) and q = (0.5, 0.5, 0.5) in the reciprocal axes of the cell that is given, where a distortion would double the primitive cell, the phonons are merely interpolated, so an instability there could be missed."]}, "run_times": {"this_property": ["r²SCAN single point, 2 runs (12 atoms): 9 s (32 k-points) and 27 s (432 k-points) on 4 vCPUs (AMD EPYC).", "r²SCAN relaxation (12 atoms, 128 k-points, 2 steps): 8 s on 16 vCPUs (AMD EPYC).", "r²SCAN DFPT electron–phonon coupling with its ground state, Boltzmann resistivity and Eliashberg equations (12 atoms, 108 k-points, 4-point q-mesh, 2,048-point fine k- and q-mesh): 21 min on 60 vCPUs (Intel Xeon).", "Together these used 21 vCPU-hours."]}}